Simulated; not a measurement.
{"material": "amorphous SiO₂/largely crystalline HfO₂ with an oxide layer of 75% Ta and 25% Cs", "family": "dipole layers between amorphous silica and largely crystalline hafnia", "design": {"dopant": "Ta", "codopant": "Cs", "share": 25}, "added_cations_1e14_per_cm2": {"Cs": 1.81, "Ta": 5.44}, "method": "Learned potentials made this structure. NEP89 quenched the two films, and PET-MAD relaxed them, and then, with every mass set to 25 u, melted the middle of the stack at 5000 K, held it at 3200 K for 4.5 ps, cooled it to 1400 K in 9 ps and then to 100 K, and relaxed it. r²SCAN at 500 eV (PAW, Γ point, dipole correction) then relaxed it for up to 12 steps, towards 0.12 eV/Å. Atoms tagged 0 stayed where the potentials put them, and those tagged 2 moved as one body. The undoped stacks' and crystalline oxides' values were calculated beforehand in the DFT code, with the same PAW files. A threshold shift is the vacuum step of a blank, which is the same stack with a layer of HfO₂, less this stack's.", "check_against_measurements": "This method missed its check: for six elements, differences between mean shifts were 0.32 V off, where 0.25 was allowed and predicting no change gives 0.44. That supports a large change's direction, and not its size. The other quantities are unchecked. No measured shift was compared for Cs.", "limits": "There is no silicon channel, gate metal or fixed charge, and the layer was put at the interface by hand. The potentials have no explicit long-range electrostatics. PET-MAD's energies favour large dipoles more than r²SCAN's do, so it probably exaggerates differences between layers. The slab's free faces can set its gap. The melt's height is fixed by an assumed volume for each oxide, which the added thickness mostly repeats.", "note": "This is one small glass. Its step scatters from glass to glass by 0.6 to 1.2 V, depending on the layer, so only the mean of many is a prediction. A state's shares are as the DFT code divides it among the atoms, and another division would give other shares.", "zero_of_the_shifts": "The blank only adds HfO₂ to HfO₂, which should shift nothing, yet its vacuum step lies 0.26 ± 0.05 V from that of the stack with no layer, for an unknown cause. So the zero of these shifts is unsure by about that much, and those from the blank were mostly more negative than the measured ones.", "threshold_shift_of_all_cells_V": {"mean": -0.837, "standard_error": 0.093, "cells": 128, "mean_from_the_stack_with_no_layer": -0.572}, "r2SCAN": {"vacuum_step_hafnia_less_silica_eV": -0.298, "slab_gap_eV": 3.863, "highest_filled_state_shares": {"Si": 0.0, "O": 0.94, "Hf": 0.04, "Ta": 0.01, "Cs": 0.01}, "lowest_empty_state_shares": {"Si": 0.02, "O": 0.38, "Hf": 0.03, "Ta": 0.57, "Cs": 0.0}, "threshold_shift_V": -0.663, "largest_force_left_eV_per_angstrom": 0.117, "dopants": {"Cs": {"effective_coordination_number": 7.28, "oxygen_bond_angstrom": 3.256, "share_of_its_oxygens_on_Si": 0.38, "share_of_its_oxygens_on_Hf": 0.44}, "Ta": {"effective_coordination_number": 5.01, "oxygen_bond_angstrom": 1.945, "share_of_its_oxygens_on_Si": 0.24, "share_of_its_oxygens_on_Hf": 0.52}}, "Si_O_Si_bridges": 45, "oxygens_on_one_Si": 6, "O_O_bonds": 0}, "structure_from_the_learned_potentials": {"cell_angstrom": [10.5, 10.5, 30.0], "elements": "Si O Si O O Si Si O Si O O O O Si O Si O O O O Si O Si O O Si Si Si O O O O Si O O Si O O O Si O O O Si O Si O O O O O O O Si Si O O O O O O O Si Si Si O Si O O Si O O Hf Hf Hf Hf Hf O O O Hf Hf O Hf Hf O O O O O O Hf O O O O O O Hf Hf O Hf O O O O O O Hf O O O Hf O Hf O Hf Hf O O O O O Hf O Hf O O O O O Hf Hf O Hf Hf O O O O O O O O O O O O O O O Ta O Cs O Cs O O O O O Ta Ta O Ta Ta Ta O", "tags": "111100101001000000000101111000010101001010100010101100110001111111110011222122222111221121121212111112121112121222121121221212121221122121112122111111111111111111111111", "positions_angstrom": [[7.118, 4.759, 9.186], [2.182, 1.788, 11.86], [0.617, 1.815, 11.294], [0.622, 8.83, 10.598], [0.617, 8.298, 5.807], [5.634, 7.336, 8.487], [5.25, 4.117, 11.729], [6.863, 6.361, 8.937], [8.505, 7.353, 12.616], [8.092, 10.269, 7.883], [0.619, 5.64, 5.942], [5.124, 8.262, 9.721], [3.835, 1.949, 5.316], [0.667, 4.243, 6.772], [4.625, 6.351, 7.661], [8.202, 0.136, 6.288], [4.425, 3.103, 7.558], [7.179, 9.641, 5.476], [0.771, 4.534, 8.371], [8.822, 2.155, 8.517], [4.677, 1.736, 8.396], [5.906, 4.246, 10.219], [8.435, 2.931, 7.15], [2.781, 9.505, 9.522], [6.208, 4.385, 13.005], [3.087, 6.38, 11.409], [3.691, 1.526, 11.257], [1.352, 7.004, 6.403], [7.817, 1.752, 6.166], [5.42, 7.312, 5.315], [9.778, 3.491, 6.45], [10.088, 7.752, 12.753], [3.579, 0.453, 5.959], [8.554, 3.419, 12.716], [2.006, 3.444, 6.34], [3.979, 9.08, 10.533], [9.753, 10.49, 5.808], [1.272, 7.04, 8.036], [3.626, 7.906, 11.588], [5.799, 8.831, 5.881], [8.685, 5.824, 12.049], [2.869, 7.014, 5.854], [4.26, 10.476, 11.368], [7.788, 0.97, 8.931], [6.238, 1.427, 8.72], [0.658, 9.84, 6.304], [8.443, 4.376, 10.028], [2.009, 0.063, 5.75], [0.096, 6.334, 10.294], [0.725, 9.852, 7.913], [8.015, 0.569, 10.464], [10.086, 0.966, 12.208], [3.978, 0.544, 7.537], [3.627, 3.347, 6.162], [0.514, 7.438, 11.462], [0.798, 0.912, 9.926], [5.976, 8.555, 7.474], [4.214, 4.76, 5.563], [7.401, 4.099, 7.673], [1.701, 6.599, 12.232], [8.885, 10.216, 14.23], [3.759, 1.918, 9.704], [7.511, 3.902, 13.88], [1.19, 5.892, 9.162], [9.147, 4.296, 11.479], [4.088, 5.248, 11.94], [1.202, 9.897, 9.464], [8.021, 5.11, 14.819], [4.566, 9.791, 5.398], [4.319, 6.324, 6.058], [0.051, 3.39, 11.195], [2.641, 5.9, 9.91], [6.851, 4.384, 23.153], [9.439, 2.631, 24.252], [4.188, 9.633, 24.244], [2.57, 4.444, 19.275], [9.441, 9.631, 24.249], [8.292, 0.884, 24.677], [5.442, 6.132, 22.669], [2.721, 6.133, 22.864], [1.605, 4.384, 23.156], [5.238, 6.165, 20.661], [3.477, 2.327, 19.369], [10.476, 2.556, 20.49], [9.438, 6.13, 24.251], [5.482, 4.387, 24.628], [8.973, 5.996, 18.992], [1.011, 3.215, 18.696], [0.232, 7.886, 24.618], [6.738, 7.798, 20.933], [10.382, 3.632, 16.084], [1.605, 7.884, 23.148], [1.356, 7.824, 21.09], [8.291, 4.384, 24.68], [6.028, 0.121, 18.504], [0.232, 4.379, 24.626], [3.431, 4.993, 17.265], [9.321, 4.316, 20.823], [2.633, 8.002, 19.559], [2.19, 0.745, 18.672], [1.227, 9.352, 18.94], [6.854, 7.879, 23.15], [1.38, 4.336, 20.994], [2.718, 2.636, 22.868], [4.094, 4.403, 20.73], [3.543, 7.994, 17.487], [1.325, 0.923, 20.981], [0.194, 2.626, 22.67], [5.125, 2.679, 20.521], [7.972, 6.13, 22.858], [5.886, 5.35, 16.275], [5.439, 2.642, 22.668], [6.855, 0.884, 23.15], [2.718, 9.635, 22.856], [10.3, 9.838, 20.392], [5.481, 0.885, 24.617], [7.792, 1.064, 19.141], [5.385, 9.483, 20.452], [8.292, 7.877, 24.677], [6.305, 5.83, 18.86], [7.967, 2.636, 22.863], [3.042, 7.888, 24.675], [6.59, 4.429, 21.063], [4.189, 2.635, 24.254], [8.498, 9.648, 19.054], [1.602, 0.884, 23.15], [9.419, 7.912, 20.516], [3.041, 0.882, 24.675], [1.345, 6.183, 19.072], [0.19, 9.635, 22.664], [5.482, 7.884, 24.621], [7.884, 7.718, 19.097], [7.824, 4.386, 19.452], [3.041, 4.387, 24.685], [4.19, 6.134, 24.254], [10.465, 6.126, 20.535], [5.441, 9.63, 22.661], [3.621, 0.155, 17.151], [8.946, 2.832, 18.747], [6.485, 2.781, 19.081], [0.197, 6.129, 22.671], [8.64, 1.187, 16.721], [0.232, 0.879, 24.624], [7.964, 9.631, 22.868], [8.994, 1.048, 20.839], [7.594, 7.48, 13.932], [4.158, 7.902, 21.002], [7.995, 8.658, 11.759], [7.179, 2.642, 14.847], [8.101, 7.386, 16.956], [6.291, 0.851, 20.922], [8.406, 10.488, 12.258], [4.637, 2.624, 11.998], [0.608, 6.548, 16.083], [1.399, 1.344, 16.834], [3.583, 2.718, 15.245], [5.512, 7.77, 16.074], [5.776, 8.25, 18.666], [3.79, 6.252, 19.267], [3.614, 9.933, 19.664], [0.031, 0.959, 18.955], [7.623, 0.787, 15.112], [7.108, 6.664, 15.605], [6.988, 0.781, 13.085], [4.704, 6.354, 17.483], [10.336, 2.29, 17.233], [5.053, 9.525, 17.227], [6.179, 10.346, 15.808]]}, "structure_after_r2SCAN": {"cell_angstrom": [10.5, 10.5, 30.0], "elements": "Si O Si O O Si Si O Si O O O O Si O Si O O O O Si O Si O O Si Si Si O O O O Si O O Si O O O Si O O O Si O Si O O O O O O O Si Si O O O O O O O Si Si Si O Si O O Si O O Hf Hf Hf Hf Hf O O O Hf Hf O Hf Hf O O O O O O Hf O O O O O O Hf Hf O Hf O O O O O O Hf O O O Hf O Hf O Hf Hf O O O O O Hf O Hf O O O O O Hf Hf O Hf Hf O O O O O O O O O O O O O O O Ta O Cs O Cs O O O O O Ta Ta O Ta Ta Ta O", "tags": "111100101001000000000101111000010101001010100010101100110001111111110011222122222111221121121212111112121112121222121121221212121221122121112122111111111111111111111111", "positions_angstrom": [[7.111, 4.751, 9.183], [2.172, 1.691, 11.875], [0.604, 1.672, 11.32], [0.624, 8.803, 10.614], [0.617, 8.298, 5.807], [5.634, 7.336, 8.487], [5.228, 4.06, 11.705], [6.863, 6.361, 8.937], [8.509, 7.124, 12.497], [8.092, 10.269, 7.883], [0.619, 5.64, 5.942], [5.134, 8.244, 9.728], [3.835, 1.949, 5.316], [0.667, 4.243, 6.772], [4.625, 6.351, 7.661], [8.202, 0.136, 6.288], [4.425, 3.103, 7.558], [7.179, 9.641, 5.476], [0.771, 4.534, 8.371], [8.822, 2.155, 8.517], [4.677, 1.736, 8.396], [5.895, 4.227, 10.204], [8.435, 2.931, 7.15], [2.782, 9.433, 9.502], [6.19, 4.273, 12.981], [3.083, 6.337, 11.407], [3.667, 1.474, 11.236], [1.352, 7.004, 6.403], [7.817, 1.752, 6.166], [5.42, 7.312, 5.315], [9.778, 3.491, 6.45], [10.047, 7.661, 12.718], [3.579, 0.453, 5.959], [8.39, 3.103, 12.522], [2.006, 3.444, 6.34], [3.971, 9.036, 10.533], [9.753, 10.49, 5.808], [1.272, 7.04, 8.036], [3.622, 7.858, 11.581], [5.799, 8.831, 5.881], [8.847, 5.578, 12.086], [2.869, 7.014, 5.854], [4.238, 10.432, 11.355], [7.788, 0.97, 8.931], [6.238, 1.427, 8.72], [0.658, 9.84, 6.304], [8.44, 4.332, 9.996], [2.009, 0.063, 5.75], [0.091, 6.333, 10.26], [0.725, 9.852, 7.913], [8.068, 0.465, 10.409], [10.1, 0.762, 12.197], [3.978, 0.544, 7.537], [3.627, 3.347, 6.162], [0.514, 7.391, 11.451], [0.818, 0.854, 9.916], [5.976, 8.555, 7.474], [4.214, 4.76, 5.563], [7.401, 4.099, 7.673], [1.694, 6.547, 12.22], [8.774, 9.855, 14.07], [3.736, 1.887, 9.69], [7.44, 3.544, 13.774], [1.191, 5.888, 9.153], [9.115, 4.078, 11.443], [4.087, 5.205, 11.927], [1.209, 9.844, 9.459], [8.065, 4.709, 14.698], [4.566, 9.791, 5.398], [4.319, 6.324, 6.058], [0.033, 3.235, 11.204], [2.639, 5.873, 9.903], [6.666, 3.712, 22.795], [9.254, 1.959, 23.894], [4.003, 8.961, 23.886], [2.405, 3.792, 18.93], [9.256, 8.959, 23.891], [8.107, 0.212, 24.319], [5.257, 5.46, 22.311], [2.536, 5.461, 22.506], [1.42, 3.712, 22.798], [5.061, 5.494, 20.307], [3.287, 1.68, 18.99], [10.298, 1.916, 20.147], [9.253, 5.458, 23.893], [5.298, 3.715, 24.27], [8.804, 5.349, 18.645], [0.808, 2.624, 18.32], [0.047, 7.214, 24.26], [6.549, 7.139, 20.584], [10.128, 2.923, 15.645], [1.42, 7.212, 22.79], [1.182, 7.131, 20.734], [8.106, 3.712, 24.322], [5.858, -0.52, 18.154], [0.046, 3.707, 24.268], [3.281, 4.38, 16.884], [9.138, 3.672, 20.496], [2.45, 7.33, 19.209], [1.998, 0.069, 18.326], [1.043, 8.697, 18.619], [6.669, 7.207, 22.792], [1.207, 3.674, 20.626], [2.533, 1.964, 22.51], [3.915, 3.734, 20.368], [3.347, 7.348, 17.144], [1.153, 0.262, 20.618], [0.008, 1.954, 22.312], [4.952, 2.012, 20.157], [7.788, 5.458, 22.5], [5.771, 4.85, 15.917], [5.254, 1.97, 22.31], [6.67, 0.212, 22.792], [2.533, 8.962, 22.498], [10.113, 9.192, 20.062], [5.296, 0.213, 24.259], [7.624, 0.42, 18.795], [5.201, 8.813, 20.11], [8.107, 7.205, 24.319], [6.144, 5.195, 18.513], [7.782, 1.964, 22.505], [2.856, 7.216, 24.317], [6.401, 3.761, 20.703], [4.004, 1.963, 23.896], [8.316, 9.009, 18.755], [1.417, 0.212, 22.792], [9.248, 7.254, 20.186], [2.856, 0.21, 24.317], [1.181, 5.53, 18.712], [0.005, 8.963, 22.306], [5.297, 7.212, 24.263], [7.721, 7.078, 18.794], [7.657, 3.74, 19.116], [2.856, 3.715, 24.327], [4.005, 5.462, 23.896], [10.296, 5.469, 20.184], [5.256, 8.958, 22.303], [3.39, -0.496, 16.781], [8.791, 2.196, 18.445], [6.304, 2.141, 18.716], [0.012, 5.457, 22.313], [8.378, 0.603, 16.526], [0.047, 0.207, 24.266], [7.779, 8.959, 22.51], [8.831, 0.406, 20.496], [7.482, 7.152, 13.72], [3.97, 7.239, 20.64], [8.011, 8.368, 11.547], [7.024, 2.251, 14.661], [7.95, 6.924, 16.683], [6.11, 0.194, 20.562], [8.45, 10.186, 12.134], [4.62, 2.568, 11.964], [0.447, 5.812, 15.764], [1.209, 0.715, 16.492], [3.575, 2.007, 15.103], [5.332, 7.251, 15.735], [5.575, 7.598, 18.318], [3.625, 5.588, 18.91], [3.46, 9.266, 19.261], [-0.135, 0.315, 18.604], [7.391, 0.354, 14.888], [6.984, 6.221, 15.323], [6.936, 0.415, 12.857], [4.536, 5.749, 17.135], [10.167, 1.674, 16.905], [4.848, 8.917, 16.909], [5.937, 9.87, 15.484]]}, "run_times": ["melt and quench of 2 cells with the learned potential PET-MAD, 64 runs (168 atoms): 2,110 to 6,771 s each on 4 vCPUs (AMD EPYC, Intel Xeon).", "r²SCAN relaxation, 128 runs (168 atoms): 144 to 1,174 s each on 16 vCPUs (AMD EPYC, Intel Xeon).", "HSE06 single point, 4 runs (168 atoms): 467 to 1,101 s each on 16 vCPUs (AMD EPYC)."]}